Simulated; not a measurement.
{"formula": "Bi3AsS3", "space_group": "P2_1/m", "property": "electric field gradients and quadrupole couplings", "method": {"name": "r²SCAN+rVV10", "program": "dft", "known_error": "In our tests on 74 crystals, 83 quadrupole couplings of various elements lay typically 10% from the measured ones, and within 25% four times in five, though small ones can be far off."}, "notes": ["The gradients are for atoms at rest. Vzz is the tensor's principal value of largest size. A coupling is the size of eQVzz/h, for the isotope's tabulated quadrupole moment Q (Stone, IAEA, INDC(NDS)-0833, 2021, and for Bi arXiv:2503.19488). A site's number counts its element's sites in the structure's order. The gradients are calculated with harder PAW data than usual, which can change the gradients at elements other than Bi by about a tenth.", "Spin–orbit coupling is left out, which can move the gradients at and beside Bi. In our tests it moved some heavy elements' by next to nothing, and Bi's in Bi₂Se₃ by over half.", "The remaining notes are on the crystal's structure and ground state.", "Without spin–orbit coupling, the gap in r²SCAN+rVV10 of a compound of Pb, Bi or Po can be far wider than the real one, as it is in PbTe and Bi₂Te₃.", "With spin–orbit coupling a gap in r²SCAN+rVV10 is usually too narrow, so it needn't be nearer the real one than the gap without."], "caution": "The crystal's structure or ground state is in some doubt; see the notes after the results.", "values": {"sites": {"Bi1": {"Vzz_1e21_V_per_m2": 6.9, "asymmetry": 0.71, "Vzz_axis": "at 32° to its shortest bond (to S)", "isotope": "209Bi", "quadrupole_coupling_size_MHz": 70.4, "highest_NQR_line_MHz": 11.2}, "Bi2": {"Vzz_1e21_V_per_m2": -20.3, "asymmetry": 0.14, "Vzz_axis": "towards a neighbouring S", "isotope": "209Bi", "quadrupole_coupling_size_MHz": 207, "highest_NQR_line_MHz": 34.5}, "Bi3": {"Vzz_1e21_V_per_m2": -29.4, "asymmetry": 0.32, "Vzz_axis": "towards a neighbouring As", "isotope": "209Bi", "quadrupole_coupling_size_MHz": 300, "highest_NQR_line_MHz": 49.6}, "As": {"Vzz_1e21_V_per_m2": -3.9, "asymmetry": 0.07, "isotope": "75As", "quadrupole_coupling_size_MHz": 29.3, "highest_NQR_line_MHz": 14.7}, "S1": {"Vzz_1e21_V_per_m2": 3.14, "asymmetry": 0.28, "isotope": "33S", "quadrupole_coupling_size_MHz": 5.27, "highest_NQR_line_MHz": 2.67}, "S2": {"Vzz_1e21_V_per_m2": -8.29, "asymmetry": 0.26, "isotope": "33S", "quadrupole_coupling_size_MHz": 13.9, "highest_NQR_line_MHz": 7.04}, "S3": {"Vzz_1e21_V_per_m2": 5.39, "asymmetry": 0.01, "isotope": "33S", "quadrupole_coupling_size_MHz": 9.04, "highest_NQR_line_MHz": 4.52}}}, "structure": {"cell": {"a": 8.153, "b": 4.124, "c": 11.46, "beta": 100.09}, "sites": [["Bi", "2e", 0.093, 0.25, 0.3542], ["Bi", "2e", 0.6017, 0.25, 0.352], ["Bi", "2e", 0.7271, 0.25, 0.9003], ["As", "2e", 0.663, 0.25, 0.6447], ["S", "2e", 0.0447, 0.25, 0.1235], ["S", "2e", 0.1647, 0.25, 0.628], ["S", "2e", 0.5217, 0.25, 0.1249]], "relaxed_in": "r²SCAN+rVV10", "starting_structure": "a calculated one from the Alexandria database"}, "ground_state": {"method": "r²SCAN+rVV10", "program": "dft", "energy_above_hull_meV_per_atom": 66, "magnetic_order": "none"}, "notes_on_the_results": {"notes": ["By Löwdin's projections, Bi1's p orbital along the axis of Vzz holds 0.75 electrons, and the two across it 0.81 each on average; Bi2's p orbital along the axis of Vzz holds 0.80 electrons, and the two across it 0.77 each on average; Bi3's p orbital along the axis of Vzz holds 0.80 electrons, and the two across it 0.70 each on average. These counts move charge from anions to cations, so they compare only between sites with like neighbours, and to about 0.03 electron. In our tests an imbalance of under 0.2 electron followed the gradient poorly.", "The remaining notes are on the crystal's structure and ground state.", "The crystal's relaxation moved far from the starting structure."]}, "run_times": {"this_property": ["r²SCAN+rVV10 single point with electric field gradients (14 atoms, 100 k-points, 800 eV cutoff): 28 s on 16 vCPUs (AMD EPYC).", "r²SCAN+rVV10 single point (14 atoms, 100 k-points): 17 s on 16 vCPUs (AMD EPYC).", "Together these used 12 vCPU-minutes."]}}